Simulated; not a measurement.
{"formula": "NaSrBr2Cl", "space_group": "Cmcm", "property": "spin–orbit splittings at the band edges", "method": {"name": "r²SCAN with spin–orbit coupling", "program": "dft", "known_error": "In our tests on 11 semiconductors with no atom heavier than tellurium, r²SCAN's split-off energies were typically 5% under the measured ones (in Carrier and Wei, arXiv:cond-mat/0403409), while its gaps are usually too narrow, and its spin splittings have had only one test against measurement (Sakano et al., arXiv:1205.3005)."}, "notes": ["The bands, and so the gap, were made self-consistent with spin–orbit coupling, with no atom moved.", "The crystal has an inversion, which with time reversal keeps every level twofold, so no band's spins are split.", "The remaining notes are on the crystal's structure and ground state.", "The gap of a halide in r²SCAN+rVV10 is typically 25 to 35% too narrow, by our tests."], "values": {"r²SCAN_gap_without_the_coupling_eV": 5.23, "r²SCAN_gap_with_the_coupling_eV": 5.16, "valence_top_at": "Γ", "conduction_bottom_at": "Γ", "valence_spin_splitting_meV": 0, "valence_spin_splitting_coefficient_α_eV_Å": 0, "conduction_spin_splitting_meV": 0, "conduction_spin_splitting_coefficient_α_eV_Å": 0}, "structure": {"cell": {"a": 4.208, "b": 13.551, "c": 9.689}, "sites": [["Na", "4a", 0, 0, 0], ["Sr", "4c", 0, 0.2623, 0.25], ["Br", "8f", 0, 0.3545, 0.5637], ["Cl", "4c", 0, 0.9095, 0.25]], "relaxed_in": "r²SCAN+rVV10", "starting_structure": "a calculated one from the Alexandria database"}, "ground_state": {"method": "r²SCAN+rVV10", "program": "dft", "energy_above_hull_meV_per_atom": 24, "magnetic_order": "none"}, "notes_on_the_results": {"notes": ["Without the coupling, neither edge is a threefold level that lies clear of the other bands, so no split-off energy is given."]}, "run_times": {"this_property": ["r²SCAN single point, 2 runs (10 atoms): 12 s (144 k-points) and 14 s (48 k-points) on 4 vCPUs (Intel Xeon).", "r²SCAN single point with band energies, 3 runs (10 atoms, 48 k-points): from 10 s (bands at 9 k-points) to 29 s (bands at 62 k-points) on 4 vCPUs (Intel Xeon), summing to 53 s.", "r²SCAN+SOC single point with band energies (10 atoms, 48 k-points, with a search for the band edges over many further k-points): 5 s on 16 vCPUs (AMD EPYC).", "Together these used 6.6 vCPU-minutes."]}}